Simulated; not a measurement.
{"formula": "Pt8Cu3B2", "space_group": "C2/m", "property": "optical response and colour of a metal", "method": {"name": "r²SCAN", "program": "dft", "known_error": "In our tests on 21 metals, its reflectance near 633 nm missed the measured one by 4 percentage points in the median, but by 19 to 28 in copper, TiN and AuAl₂, and in an earlier test by 38 in VN."}, "notes": ["The spectrum is that of independent particles, without local fields or spin–orbit coupling. The free electrons' damping isn't calculated, but taken as 0.1 eV. The transitions between bands are smeared by 0.1 eV, and their lifetimes, which would smooth peaks and dips, are left out.", "A reflectance is a flat surface's at normal incidence, and the colour is that of its mirror reflection in daylight. They and ε are means over polarisations. The film is free-standing and has that mean ε, and the sunlight is AM1.5G. The sphere is far smaller than the wavelength, and a value for a range is a mean over photon energy.", "r²SCAN puts the filled d bands of Cu too high, so any transitions from them begin too low, in a true metal by some tenths of an eV.", "The lowest plasmon is taken as the first energy at which ε₁ rises through zero with an ε₂ under 2, or under 5 if that zero is sharp. The strongest peak of energy loss can lie far higher. Over 8 eV ε₁ often grazes zero, so the plasmon can be many eV wide, and another zero could have counted. Its energy hasn't been tested against measurement."], "structure": {"cell": {"a": 12.104, "b": 7.956, "c": 3.874, "beta": 100.68}, "sites": [["Pt", "4i", 0.1596, 0, 0.5901], ["Pt", "4i", 0.3825, 0, 0.4446], ["Pt", "8j", 0.1447, 0.2484, 0.081], ["Cu", "2a", 0, 0, 0], ["Cu", "4h", 0, 0.2233, 0.5], ["B", "4i", 0.3119, 0, 0.9162]], "relaxed_in": "r²SCAN", "starting_structure": "a calculated one from the Alexandria database"}, "values": {"unscreened_plasma_energy_of_free_electrons_eV": 4.89, "least_unscreened_plasma_energy_over_polarisations_eV": 4.18, "polarisation_of_plasmon_and_onset": "in the direction in which the crystal conducts best", "lowest_plasmon_eV": 22.94, "interband_onset_eV": null, "reflectance_percent": {"450 nm": 53, "550 nm": 58, "633 nm": 59, "650 nm": 59}, "permittivity_at_633_nm": {"ε1": -4.4, "ε2": 21}, "interband_ε2": {"0.5 eV": 66, "0.75 eV": 52, "1 eV": 45, "1.25 eV": 33, "1.5 eV": 26, "2 eV": 21, "3 eV": 15, "5 eV": 7.0}, "plasmonic_quality_−ε1/ε2_at_633_nm": 0.21, "colour_CIELAB": {"L*": 81, "a*": 0, "b*": 4, "C*": 4}, "sunlight_absorbed_by_an_opaque_piece_percent": 36, "daylight_through_a_10_nm_film_percent": 22, "width_of_hyperbolic_range_eV": 0.0, "absorption_of_a_small_sphere_in_water_um2_per_um3": {"400 to 700 nm": 15, "700 to 1350 nm": 4.5}, "mean_interband_ε2_from_800_to_2500_nm": 42}, "ground_state": {"method": "r²SCAN", "program": "dft", "energy_above_hull_meV_per_atom": 85, "magnetic_order": "none"}, "notes_on_the_results": {"notes": ["The free electrons' plasma energy is 4.89 eV (5.3 at 34° from c, 5.1 along b and 4.2 at 44° from a). The plasmon is given for light polarised in the direction in which the crystal conducts best. That polarisation's ε₁ first rises through zero at 8.58 eV, but with an ε₂ of 3.0 that is too damped to count as a plasmon. With such a loss a zero counts only if its width is under a fifth of its energy, and this one's width is more than that energy. The lowest zero that is sharp, or has little loss, is the plasmon at 22.94 eV.", "For light polarised in the direction in which the crystal conducts best, the ε₂ of the transitions between bands is already over 1 at 0.3 eV, the lowest energy that is looked at, so no onset is given. A clear window, in which it stays under 1 just above the plasmon, is looked for only where the plasmon lies under 5 eV.", "At 633 nm, depending on the polarisation, the reflectance runs from 57 to 62%, a contrast of 5 points.", "The absorption of a small sphere of it in water has no strong, clear peak between 0.5 and 5 eV, but rises to 70 μm² per μm³ by 5 eV. The sphere's plasmon needs ε₁ near −3.5 and a small ε₂.", "From 6.37 eV to 6.56 eV, ε₁ is negative for one polarisation and positive for another. But to count as hyperbolic it has to be larger in size than ε₂ in both, and no such range is 0.05 eV wide. Within that stretch it comes nearest at 6.48 eV, where ε is −1.4 + 5.3i along c and 0.05 + 5.4i perpendicular to the bc plane."]}, "run_times": {"this_property": ["r²SCAN single point with independent-particle optics (13 atoms, 324 k-points, 202 bands, k·p interpolation between the k-points): 2.9 min on 16 vCPUs (Intel Xeon)."]}}